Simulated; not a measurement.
{"formula": "Rb3U2NpSe6", "space_group": "C2/m", "property": "magnetic ground state among collinear orders", "method": {"name": "r²SCAN+rVV10", "program": "dft", "known_error": "On compounds of Ce, Yb and the actinides in our tests, it told rightly whether a magnet has a net moment or is an antiferromagnet in 29 of 41, and gave moments to 30 of 43 that have no magnetic order."}, "notes": ["The moments are spins alone, and a site's is that within a sphere whose radius is about 0.4 of its atom's shortest bond.", "A label such as Se2 counts that element's sites, in the structure's order.", "The values with spin–orbit coupling rest on a further run, with no atom moved and the spins started along c. All the others leave it out. A small change in an actinide's spin doesn't show that the coupling matters little.", "A partly filled 5f shell has several states in r²SCAN, and a calculation can end in one that is up to 0.1 eV per atom above the lowest, with another gap and another ranking of the magnetic orders.", "The moments on uranium and neptunium are the spins alone, without the orbital moment, which opposes the spin and is usually as large or larger. The real moments on uranium and neptunium, and their order, may be quite different, or they may vanish.", "r²SCAN puts the filled 5f levels of uranium and neptunium too high and the empty ones too low, so the real gap may be much wider than r²SCAN's.", "The ground state's band edges weren't searched for again with spin–orbit coupling, so its gap with that may be too wide. The ground state's two gaps alone don't show whether spin–orbit coupling has inverted the bands.", "With spin–orbit coupling a gap in r²SCAN+rVV10 is usually too narrow, unless the bands are inverted, so it needn't be nearer the real one than the gap without."], "caution": "Some of these results are doubtful; see the notes after them.", "values": {"magnetic_order": "antiferromagnetic", "net_moment_μB_per_formula_unit": 0.0, "site_moments_μB": {"U": [2.66, -2.66], "Np": [3.77, -3.77], "Se2": [0.04, -0.04, 0.0]}, "with_spin_orbit": {"sizes_of_spin_moments_μB": {"U": 2.52, "Np": 3.63}}, "without_it_on_the_same_k_points": {"sizes_of_spin_moments_μB": {"U": 2.66, "Np": 3.78}}}, "structure": {"cell": {"a": 7.5, "b": 12.975, "c": 8.297, "beta": 107.48}, "sites": [["Rb", "2a", 0, 0, 0], ["Rb", "4g", 0, 0.3335, 0], ["U", "4h", 0, 0.1668, 0.5], ["Np", "2d", 0, 0.5, 0.5], ["Se", "4i", 0.2338, 0, 0.7023], ["Se", "8j", 0.2344, 0.3336, 0.7026]], "relaxed_in": "r²SCAN+rVV10", "starting_structure": "a calculated one from the Alexandria database"}, "ground_state": {"method": "r²SCAN+rVV10", "program": "dft", "energy_above_hull_meV_per_atom": 0}, "notes_on_the_results": {"notes": ["By their coarse meshes of k-points, the list's energies can be several meV off.", "Spins are opposed in 1/3 of the Np–U pairs at 4.33 Å and in 2/3 of the U–U pairs at 4.33 Å. The spins form (1 1 −1) layers 1.9 Å apart, three up and three down.", "This is the lowest state found from 14 collinear starts. The list's distances and energies, per U or Np atom, are from rougher runs with fewer k-points, on the structure relaxed from parallel spins. With the two compared states relaxed and with the full k-points, this state lies 81 meV per U or Np atom below the state that parallel spins led to. Some spins of a parallel start turned over by themselves, so there is no relaxed parallel state to compare with. The list leaves out further states, from −72 up."]}}